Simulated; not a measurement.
{"formula": "LiHoW2O8", "space_group": "P2/c", "property": "relaxed structure and formation energy", "method": {"name": "r²SCAN", "program": "our DFT code", "known_error": "On compounds of trivalent lanthanides with 4f in the core in our tests, it missed measured volumes by 1.5% and five formation enthalpies by 0.1 eV per atom on average. Its competing phases and elements may have used one too. Put on one zero, their energies agreed within 0.13 meV per atom in nine of ten, but about one magnetic run in fifty ended in another state."}, "notes": ["A learned potential took the relaxation's first steps, and DFT finished it. No distortion of lower symmetry was looked for, except any that an order of spins or orbitals brings, so the crystal may be unstable against one.", "The values with spin–orbit coupling rest on a further run, with no atom moved. All the others leave it out. In our tests on six compounds, our DFT code and VASP differed by 0.01 eV per atom on average in the coupling's effect on the formation energy.", "The hull is built from a list of measured and predicted phases of these elements, in the same method. Most of those were relaxed by a learned potential and then loosely by DFT, which in a few left the potential's cell as it was.", "A label such as O1 counts that element's sites, in the structure's order.", "The formation energy is relative to bcc Li, hcp Ho (taken without spin, though weak 5d moments would lower that metal by about 20 meV per atom in r²SCAN with 4f frozen), bcc W and O₂ molecules.", "Ho is calculated as trivalent, with its 4f electrons held in the core, so their moment and levels are left out. Its PAW file is pslibrary's, regenerated with an added f projector that was set by agreement with VASP.", "Holding 4f in the core leaves false steps in formation energy from one lanthanide to the next. In our tests against measurement, and relative to La₂O₃, the sesquioxides in plain r²SCAN are bound too weakly by 0.4 eV for each Pr, 0.25 for Nd and 0.1 for Sm, and too strongly by up to 0.1 for Tb to Er and 0.2 for Tm. Gd's and Lu's, with 4f in the valence, are 0.15 and 0.2 too weak on that scale. The steps are smaller in alloys. The energy above the hull mostly cancels these steps. A frozen 4f shell overstates the lanthanides' contraction. In our r²SCAN tests against measured cells, insulators' volumes were typically 2% too large with Pr or Nd and 1 to 2% too small with Dy to Tm, against 0.5% too large with Y, La or Lu.", "The gap in r²SCAN is usually too narrow, but the 4f levels that are left out, above all Pr's and Tb's, can really lie inside a wide gap, and make the real one narrower still.", "Its values with spin–orbit coupling are our DFT code's without it, plus the changes that VASP finds in r²SCAN, since our DFT code can't add it with our PAW files that hold 4f electrons in the core."], "values": {"formation_energy_eV_per_atom": -2.763, "energy_above_hull_meV_per_atom": 0, "band_gap_eV": 4.03, "gap_is_direct": false, "least_direct_gap_eV": 4.17, "density_g_per_cm3": 7.68, "volume_Å3_per_atom": 12.02, "magnetic_order_without_4f_moments": "none", "formation_energy_with_spin_orbit_eV_per_atom": -2.74, "band_gap_with_spin_orbit_eV": 3.99, "least_direct_gap_with_spin_orbit_eV": 4.13, "dimensions_of_bonding": 3, "is_polar": false, "nearest_neighbours_Å": {"W–O": 1.78, "Li–O": 2.05, "Ho–O": 2.2}, "neighbours": {"Li": "6 O (2 at 2.05, 2 at 2.08 and 2 at 2.70 Å) [2 more O at 3.00 Å]", "Ho": "6 O (2 at 2.20, 2 at 2.22 and 2 at 2.34 Å) [HoO₆ octahedron, angles 75 to 116°; 2 more O at 2.98 Å]", "W": "6 O at 1.78 to 2.27 Å [WO₆ octahedron, uneven bonds, angles 71 to 105°]", "O1": "2 W at 1.97 and 2.08 Å and 1 Ho at 2.20 Å", "O2": "1 W at 1.78 Å, 1 Li at 2.08 Å and 1 Ho at 2.34 Å", "O3": "1 W at 1.79 Å, 1 Ho at 2.22 Å and 1 Li at 2.70 Å", "O4": "2 W at 1.84 and 2.27 Å and 1 Li at 2.05 Å"}, "shortest_distances_of_other_pairs_Å": {"W–W": 3.28, "Li–W": 3.32, "Li–Ho": 3.54, "Ho–W": 3.61}, "lowest_mixture_of_other_formulas": [{"formula": "Ho2W3O12", "space_group": "C2/c", "share_of_atoms": 0.708, "formation_energy_eV_per_atom": -2.884, "structure_is_from": "the Materials Project"}, {"formula": "Li2WO4", "space_group": "R-3", "share_of_atoms": 0.292, "formation_energy_eV_per_atom": -2.422, "structure_is_from": "the Materials Project"}], "energy_above_that_mixture_meV_per_atom": -13}, "structure": {"cell": {"a": 4.976, "b": 5.842, "c": 10.849, "beta": 113.82}, "sites": [["Li", "2e", 0, 0.2615, 0.25], ["Ho", "2f", 0.5, 0.6925, 0.25], ["W", "4g", 0.2658, 0.1813, 0.0176], ["O", "4g", 0.1483, 0.1085, 0.5955], ["O", "4g", 0.2268, 0.373, 0.1364], ["O", "4g", 0.2867, 0.3692, 0.8919], ["O", "4g", 0.3527, 0.0864, 0.3863]], "relaxed_in": "r²SCAN", "before_relaxation": {"source": "a calculated one from the Materials Project", "space_group": "P2/c", "cell": {"a": 5.089, "b": 5.927, "c": 10.985, "beta": 113.73}, "sites": [["Li", "2e", 0, 0.242, 0.25], ["Ho", "2f", 0.5, 0.6787, 0.25], ["W", "4g", 0.2637, 0.1746, 0.013], ["O", "4g", 0.1501, 0.1104, 0.598], ["O", "4g", 0.2312, 0.3678, 0.1354], ["O", "4g", 0.2905, 0.3718, 0.8912], ["O", "4g", 0.3485, 0.0828, 0.3879]]}}, "notes_on_the_results": {"notes": ["Through its 6 O, Li shares edges with 2 Ho, and corners with 8 W. Through its 6 O, Ho shares edges with 2 Li, and corners with 8 W. Through its 6 O, W shares edges with 2 W, and corners with 4 Li and 4 Ho.", "Another structure of this formula, one built by analogy with a form of LiSmW₂O₈, in space group P-1, lies 10 meV per atom above the crystal.", "No moments survive from a start with parallel spins.", "The band gap is indirect, from the zone-boundary point k = (0.5, 0, 0) to the zone-boundary point k = (0, 0.5, 0). The least direct gap lies at the zone-boundary point k = (0, 0.5, 0). Here k is in the reciprocal axes of the conventional cell.", "In VASP's r²SCAN, the gap with spin–orbit coupling is 3.99 eV, against 4.04 eV without it."]}, "run_times": {"relaxation_and_ground_state": ["The learned potential PET-OMat, first guess at the structure, which DFT may not use (24 atoms): 13 s on 4 vCPUs (AMD EPYC).", "Our DFT code, r²SCAN single point (24 atoms, 36 k-points, spin-polarised): 24 s on 4 vCPUs (AMD EPYC).", "Our DFT code, r²SCAN single point (24 atoms, 140 k-points): 12 s on 16 vCPUs (AMD EPYC).", "Our DFT code, r²SCAN relaxation (24 atoms, 36 k-points, 8 steps): 13 s on 16 vCPUs (AMD EPYC).", "Our DFT code, r²SCAN single point with band energies, 2 runs (24 atoms, 36 k-points): 11 s (bands at 39 k-points) and 13 s (bands at 95 k-points) on 16 vCPUs (AMD EPYC).", "Our DFT code, r²SCAN single point with band energies (24 atoms, 36 k-points, bands at 9 k-points): 13 s on 4 vCPUs (AMD EPYC)."]}}